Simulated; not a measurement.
{"formula": "MnPd", "space_group": "Pm-3m", "property": "formation and cohesive energy", "units": {"formation energy": "eV per atom", "cohesive energy": "eV per atom"}, "notes": ["These energies are for 0 K, without zero-point motion, and without spin–orbit coupling unless their method names it.", "The starting structure is a calculated one from the Materials Project, with 2 atoms in the primitive cell.", "Each ground state has the lowest of a few collinear magnetic orders, which needn't be the real crystal's.", "A method without structure_from relaxed the crystal itself. Its time sums all of its runs on this crystal, with any search of magnetic orders. A method with structure_from starts from that ground state, whose runs its time leaves out, and so does one with relaxed_again_from, which then relaxes the crystal by its own method. Runs on elements and free atoms, which many crystals share, are mostly left out too. Machines differ, so like runs' times can differ severalfold. K-points are counted before symmetry."], "calculated": {"learned potentials": [{"method": "MACE-MPA-0 (a learned potential that was trained on PBE), at its own relaxed structure and not DFT's", "program": "UPET 0.3.1; MACE 0.3.16; ASE 3.30", "values": {"formation energy": -0.201}, "vCPU_hours": 0.19, "longest_run": "The learned potentials MACE-MPA-0, PET-MAD, PET-OMat and PET-OMATPES, relaxation in each (16 atoms): 28 s on 4 vCPUs (AMD EPYC)", "time_is_shared_with": ["PET-OMATPES", "PET-OMat"]}, {"method": "PET-OMat (a learned potential that was trained on PBE), at its own relaxed structure and not DFT's", "program": "UPET 0.3.1; MACE 0.3.16; ASE 3.30", "qualified_as": {"formation energy": "in space group P4/mmm"}, "values": {"formation energy": -0.175}, "vCPU_hours": 0.19, "longest_run": "The learned potentials MACE-MPA-0, PET-MAD, PET-OMat and PET-OMATPES, relaxation in each (16 atoms): 28 s on 4 vCPUs (AMD EPYC)", "time_is_shared_with": ["PET-OMATPES", "MACE-MPA-0"]}, {"method": "PET-OMATPES (a learned potential that was trained on r²SCAN), at its own relaxed structure and not DFT's", "program": "UPET 0.3.1; MACE 0.3.16; ASE 3.30", "qualified_as": {"formation energy": "in space group P4/mmm"}, "notes": ["In our tests against r²SCAN, PET-OMATPES's formation energies were typically 0.05 eV too low for each Mn (with a scatter of 0.07)."], "values": {"formation energy": -0.544}, "vCPU_hours": 0.19, "longest_run": "The learned potentials MACE-MPA-0, PET-MAD, PET-OMat and PET-OMATPES, relaxation in each (16 atoms): 28 s on 4 vCPUs (AMD EPYC)", "time_is_shared_with": ["PET-OMat", "MACE-MPA-0"]}], "the local density approximation": [{"method": "LDA", "program": "our DFT code", "notes": ["Its PAW files were made for PBE, and in tests two programs' LDA formation energies typically differed by 0.01 eV per atom, and by 0.02 in oxides."], "values": {"formation energy": -0.059}, "magnetic_order": "antiferromagnetic", "vCPU_hours": 0.26, "longest_run": "Our DFT code, LDA relaxation (2 atoms, 8,788 k-points, spin-polarised, 4 steps): 23 s on 4 vCPUs (Intel Xeon)"}], "GGAs": [{"method": "AM05", "program": "VASP 6.6.1", "values": {"formation energy": -0.233}, "magnetic_order": "antiferromagnetic", "notes_on_the_results": {"notes": ["Its formation energy is from fcc Mn (space group Fm-3m, not its usual form) and fcc Pd (space group Fm-3m)."]}}, {"method": "BLYP", "program": "our DFT code", "values": {"formation energy": -0.289}, "magnetic_order": "antiferromagnetic", "vCPU_hours": 0.44, "longest_run": "Our DFT code, BLYP relaxation (4 atoms, 3,328 k-points, spin-polarised, 5 steps): 56 s on 16 vCPUs (AMD EPYC)", "notes_on_the_results": {"notes": ["Its formation energy is from α-Mn (space group I-43m, taken as ferrimagnetic, unlike the real metal) and fcc Pd (space group Fm-3m, ferromagnetic in BLYP, unlike the real metal)."]}}, {"method": "PBE", "program": "VASP 6.6.1", "values": {"formation energy": -0.291}, "magnetic_order": "antiferromagnetic", "notes_on_the_results": {"notes": ["Its formation energy is from α-Mn (space group I-43m, taken as ferrimagnetic, unlike the real metal) and fcc Pd (space group Fm-3m, ferromagnetic in PBE, unlike the real metal)."]}}, {"method": "PBE", "program": "our DFT code", "values": {"formation energy": -0.289}, "magnetic_order": "antiferromagnetic", "vCPU_hours": 0.36, "longest_run": "Our DFT code, PBE relaxation (4 atoms, 588 k-points, spin-polarised, 11 steps): 41 s on 4 vCPUs (Intel Xeon)", "notes_on_the_results": {"notes": ["Its formation energy is from α-Mn (space group I-43m, taken as ferrimagnetic, unlike the real metal) and fcc Pd (space group Fm-3m)."]}}, {"method": "PBEsol", "program": "our DFT code", "values": {"formation energy": -0.201}, "magnetic_order": "antiferromagnetic", "vCPU_hours": 0.47, "longest_run": "Our DFT code, PBEsol relaxation (4 atoms, 3,744 k-points, spin-polarised, 5 steps): 61 s on 16 vCPUs (AMD EPYC)", "notes_on_the_results": {"notes": ["Its formation energy is from α-Mn (space group I-43m, taken as ferrimagnetic, unlike the real metal) and fcc Pd (space group Fm-3m)."]}}, {"method": "PBEsol", "program": "VASP 6.6.1", "values": {"formation energy": -0.203}, "magnetic_order": "antiferromagnetic", "notes_on_the_results": {"notes": ["Its formation energy is from α-Mn (space group I-43m, taken as ferrimagnetic, unlike the real metal) and fcc Pd (space group Fm-3m, ferromagnetic in PBEsol, unlike the real metal)."]}}, {"method": "revPBE", "program": "our DFT code", "values": {"formation energy": -0.354}, "magnetic_order": "antiferromagnetic", "vCPU_hours": 0.25, "longest_run": "Our DFT code, revPBE single point with band energies (4 atoms, 3,528 k-points, bands at 326 k-points, spin-polarised): 36 s on 4 vCPUs (Intel Xeon)", "notes_on_the_results": {"notes": ["Its formation energy is from α-Mn (space group I-43m, taken as ferrimagnetic, unlike the real metal) and fcc Pd (space group Fm-3m, ferromagnetic in revPBE, unlike the real metal)."]}}, {"method": "RPBE", "program": "our DFT code", "values": {"formation energy": -0.377}, "magnetic_order": "antiferromagnetic", "vCPU_hours": 0.33, "longest_run": "Our DFT code, RPBE relaxation (4 atoms, 3,528 k-points, spin-polarised, 4 steps): 34 s on 16 vCPUs (Intel Xeon)", "notes_on_the_results": {"notes": ["Its formation energy is from α-Mn (space group I-43m, taken as ferrimagnetic, unlike the real metal) and fcc Pd (space group Fm-3m, ferromagnetic in RPBE, unlike the real metal)."]}}], "GGAs with dispersion forces": [{"method": "BEEF-vdW", "program": "VASP 6.6.1", "values": {"formation energy": -0.381}, "magnetic_order": "antiferromagnetic", "notes_on_the_results": {"notes": ["Its formation energy is from α-Mn (space group I-43m, taken as ferrimagnetic, unlike the real metal) and fcc Pd (space group Fm-3m, ferromagnetic in BEEF-vdW, unlike the real metal)."]}}, {"method": "optB86b-vdW", "program": "VASP 6.6.1", "values": {"formation energy": -0.286}, "magnetic_order": "antiferromagnetic", "notes_on_the_results": {"notes": ["Its formation energy is from antiferromagnetic γ-Mn (space group I4/mmm, not its usual form) and fcc Pd (space group Fm-3m, ferromagnetic in optB86b-vdW, unlike the real metal)."]}}, {"method": "optB88-vdW", "program": "VASP 6.6.1", "values": {"formation energy": -0.292}, "magnetic_order": "antiferromagnetic", "notes_on_the_results": {"notes": ["Its formation energy is from antiferromagnetic γ-Mn (space group I4/mmm, not its usual form) and fcc Pd (space group Fm-3m, ferromagnetic in optB88-vdW, unlike the real metal)."]}}, {"method": "PBE+D3", "program": "our DFT code", "values": {"formation energy": -0.267}, "magnetic_order": "antiferromagnetic", "vCPU_hours": 0.26, "longest_run": "Our DFT code, PBE+D3 relaxation (4 atoms, 648 k-points, spin-polarised, 11 steps): 42 s on 4 vCPUs (Intel Xeon)", "notes_on_the_results": {"notes": ["Its formation energy is from antiferromagnetic γ-Mn (space group I4/mmm, not its usual form) and fcc Pd (space group Fm-3m)."]}}, {"method": "rev-vdW-DF2", "program": "VASP 6.6.1", "values": {"formation energy": -0.277}, "magnetic_order": "antiferromagnetic", "notes_on_the_results": {"notes": ["Its formation energy is from antiferromagnetic γ-Mn (space group I4/mmm, not its usual form) and fcc Pd (space group Fm-3m, ferromagnetic in rev-vdW-DF2, unlike the real metal)."]}}, {"method": "revPBE+D3", "program": "our DFT code", "values": {"formation energy": -0.275}, "magnetic_order": "antiferromagnetic", "vCPU_hours": 0.34, "longest_run": "Our DFT code, revPBE+D3 single point with band energies (4 atoms, 3,744 k-points, bands at 322 k-points, spin-polarised): 35 s on 4 vCPUs (Intel Xeon)", "notes_on_the_results": {"notes": ["Its formation energy is from antiferromagnetic γ-Mn (space group I4/mmm, not its usual form) and fcc Pd (space group Fm-3m)."]}}, {"method": "rVV10", "program": "VASP 6.6.1", "values": {"formation energy": -0.23}, "magnetic_order": "antiferromagnetic", "notes_on_the_results": {"notes": ["Its formation energy is from antiferromagnetic γ-Mn (space group I4/mmm, not its usual form) and fcc Pd (space group Fm-3m, ferromagnetic in rVV10, unlike the real metal)."]}}, {"method": "vdW-DF-cx", "program": "VASP 6.6.1", "values": {"formation energy": -0.278}, "magnetic_order": "antiferromagnetic", "notes_on_the_results": {"notes": ["Its formation energy is from antiferromagnetic fcc Mn (space group Fm-3m, not its usual form) and fcc Pd (space group Fm-3m)."]}}, {"method": "vdW-DF2", "program": "VASP 6.6.1", "values": {"formation energy": -0.272}, "magnetic_order": "antiferromagnetic", "notes_on_the_results": {"notes": ["Its formation energy is from antiferromagnetic γ-Mn (space group I4/mmm, not its usual form) and fcc Pd (space group Fm-3m, ferromagnetic in vdW-DF2, unlike the real metal)."]}}, {"method": "vdW-DF3-opt2", "program": "VASP 6.6.1", "values": {"formation energy": -0.267}, "magnetic_order": "antiferromagnetic", "notes_on_the_results": {"notes": ["Its formation energy is from antiferromagnetic fcc Mn (space group Fm-3m, not its usual form) and fcc Pd (space group Fm-3m, ferromagnetic in vdW-DF3-opt2, unlike the real metal)."]}}, {"method": "BEEF-vdW, with its ensemble's spread", "program": "VASP 6.6.1", "relaxed_again_from": "r²SCAN", "magnetic_order_of_its_ground_state": "antiferromagnetic", "uncertainty_of_the_calculation": {"formation energy": 0.18}, "values": {"formation energy": -0.381}}], "meta-GGAs": [{"method": "LAK", "program": "VASP 6.6.1", "values": {"formation energy": -0.465}, "magnetic_order": "antiferromagnetic", "notes_on_the_results": {"notes": ["Its formation energy is from antiferromagnetic δ-Mn (space group Im-3m, not its usual form) and fcc Pd (space group Fm-3m, ferromagnetic in LAK, unlike the real metal)."]}}, {"method": "MS2", "program": "VASP 6.6.1", "notes": ["In our tests on magnetic metals, MS2's runs in VASP on one structure settled in states up to 0.17 eV per atom apart."], "values": {"formation energy": -0.457}, "magnetic_order": "antiferromagnetic", "notes_on_the_results": {"notes": ["Its formation energy is from antiferromagnetic distorted δ-Mn (space group I4/mmm, not its usual form) and fcc Pd (space group Fm-3m, ferromagnetic in MS2, unlike the real metal)."]}}, {"method": "OFR2", "program": "VASP 6.6.1", "notes": ["In our tests this functional took one or more elements, which it isn't run on, to energies that seem too low by over 0.1 eV per atom. A compound could do the same."], "values": {"formation energy": -0.358}, "magnetic_order": "antiferromagnetic", "notes_on_the_results": {"notes": ["Its formation energy is from antiferromagnetic γ-Mn (space group I4/mmm, not its usual form) and fcc Pd (space group Fm-3m, ferromagnetic in OFR2, unlike the real metal)."]}}, {"method": "revTPSS", "program": "VASP 6.6.1", "notes": ["In our tests this functional took one or more elements, which it isn't run on, to energies that seem too low by over 0.1 eV per atom. A compound could do the same."], "values": {"formation energy": -0.344}, "magnetic_order": "antiferromagnetic", "notes_on_the_results": {"notes": ["Its formation energy is from antiferromagnetic γ-Mn (space group I4/mmm, not its usual form) and fcc Pd (space group Fm-3m, ferromagnetic in revTPSS, unlike the real metal)."]}}, {"method": "r²SCAN", "program": "our DFT code", "values": {"formation energy": -0.545, "cohesive energy": 4.21}, "magnetic_order": "antiferromagnetic", "vCPU_hours": 1.2, "longest_run": "Our DFT code, r²SCAN relaxation (4 atoms, 576 k-points, spin-polarised, 10 steps): 2.6 min on 4 vCPUs (Intel Xeon)", "notes_on_the_results": {"notes": ["Its formation energy is from antiferromagnetic δ-Mn (space group Im-3m, lower in r²SCAN than its usual form) and fcc Pd (space group Fm-3m, ferromagnetic in r²SCAN, unlike the real metal; the moments lower it by about 10 meV per atom)."]}}, {"method": "r²SCAN", "program": "VASP 6.6.1", "values": {"formation energy": -0.546, "cohesive energy": 4.21}, "magnetic_order": "antiferromagnetic", "notes_on_the_results": {"notes": ["Its formation energy is from antiferromagnetic δ-Mn (space group Im-3m, lower in r²SCAN than its usual form) and fcc Pd (space group Fm-3m, ferromagnetic in r²SCAN, unlike the real metal; the moments lower it by about 10 meV per atom)."]}}, {"method": "r²SCAN", "program": "ABINIT 10.8.3", "values": {"formation energy": -0.534}, "magnetic_order": "antiferromagnetic", "notes_on_the_results": {"notes": ["Its formation energy is from antiferromagnetic δ-Mn (space group Im-3m, lower in r²SCAN than its usual form) and fcc Pd (space group Fm-3m, ferromagnetic in r²SCAN, unlike the real metal; the moments lower it by about 10 meV per atom)."]}}, {"method": "r²SCAN+D3", "program": "our DFT code", "values": {"formation energy": -0.538}, "magnetic_order": "antiferromagnetic", "vCPU_hours": 0.59, "longest_run": "Our DFT code, r²SCAN+D3 relaxation (4 atoms, 576 k-points, spin-polarised, 10 steps): 55 s on 4 vCPUs (Intel Xeon)", "notes_on_the_results": {"notes": ["Its formation energy is from antiferromagnetic δ-Mn (space group Im-3m, not its usual form) and fcc Pd (space group Fm-3m, ferromagnetic in r²SCAN+D3, unlike the real metal; the moments lower it by about 10 meV per atom)."]}}, {"method": "r²SCAN+D4", "program": "our DFT code", "values": {"formation energy": -0.542}, "magnetic_order": "antiferromagnetic", "vCPU_hours": 0.52, "longest_run": "Our DFT code, r²SCAN+D4 single point (8 atoms, 512 k-points, spin-polarised, light settings): 42 s on 4 vCPUs (Intel Xeon)", "notes_on_the_results": {"notes": ["Its formation energy is from antiferromagnetic δ-Mn (space group Im-3m, not its usual form) and fcc Pd (space group Fm-3m, ferromagnetic in r²SCAN+D4, unlike the real metal; the moments lower it by about 10 meV per atom)."]}}, {"method": "r²SCAN+rVV10", "program": "our DFT code", "values": {"formation energy": -0.544, "cohesive energy": 4.5}, "magnetic_order": "antiferromagnetic", "vCPU_hours": 1.1, "longest_run": "Our DFT code, r²SCAN+rVV10 relaxation (4 atoms, 640 k-points, spin-polarised, 8 steps): 2.4 min on 4 vCPUs (Intel Xeon)", "notes_on_the_results": {"notes": ["Its formation energy is from antiferromagnetic δ-Mn (space group Im-3m, lower in r²SCAN+rVV10 than its usual form) and fcc Pd (space group Fm-3m, ferromagnetic in r²SCAN+rVV10, unlike the real metal; the moments lower it by about 10 meV per atom)."]}}, {"method": "SCAN", "program": "VASP 6.6.1", "values": {"formation energy": -0.534}, "magnetic_order": "antiferromagnetic", "notes_on_the_results": {"notes": ["Its formation energy is from antiferromagnetic δ-Mn (space group Im-3m, not its usual form) and fcc Pd (space group Fm-3m, ferromagnetic in SCAN, unlike the real metal)."]}}], "hybrid functionals": [{"method": "B3LYP", "program": "our DFT code", "values": {"formation energy": -0.7}, "magnetic_order": "antiferromagnetic", "vCPU_hours": 10, "longest_run": "Our DFT code, B3LYP relaxation (4 atoms, 1,024 k-points, spin-polarised, 8 steps): 22 min on 16 vCPUs (Intel Xeon)", "notes_on_the_results": {"notes": ["Its formation energy is from antiferromagnetic δ-Mn (space group Im-3m, not its usual form) and fcc Pd (space group Fm-3m, ferromagnetic in the lowest state that our search found in B3LYP, unlike the real metal)."]}}, {"method": "HSE06", "program": "our DFT code", "values": {"formation energy": -0.716}, "magnetic_order": "antiferromagnetic", "vCPU_hours": 7.1, "longest_run": "Our DFT code, HSE06 relaxation (4 atoms, 1,024 k-points, spin-polarised, 5 steps): 13 min on 16 vCPUs (Intel Xeon)", "notes_on_the_results": {"notes": ["Its formation energy is from antiferromagnetic δ-Mn (space group Im-3m, not its usual form) and fcc Pd (space group Fm-3m, ferromagnetic in the lowest state that our search found in HSE06, unlike the real metal; the moments lower it by about 50 meV per atom)."]}}, {"method": "HSEsol", "program": "our DFT code", "values": {"formation energy": -0.728}, "magnetic_order": "antiferromagnetic", "vCPU_hours": 7.3, "longest_run": "Our DFT code, HSEsol relaxation (4 atoms, 1,024 k-points, spin-polarised, 5 steps): 14 min on 16 vCPUs (Intel Xeon)", "notes_on_the_results": {"notes": ["Its formation energy is from antiferromagnetic δ-Mn (space group Im-3m, not its usual form) and fcc Pd (space group Fm-3m, ferromagnetic in the lowest state that our search found in HSEsol, unlike the real metal)."]}}, {"method": "PBE0", "program": "our DFT code", "values": {"formation energy": -0.741}, "magnetic_order": "antiferromagnetic", "vCPU_hours": 9.1, "longest_run": "Our DFT code, PBE0 relaxation (4 atoms, 1,024 k-points, spin-polarised, 5 steps): 15 min on 16 vCPUs (Intel Xeon)", "notes_on_the_results": {"notes": ["Its formation energy is from antiferromagnetic δ-Mn (space group Im-3m, not its usual form) and fcc Pd (space group Fm-3m, ferromagnetic in the lowest state that our search found in PBE0, unlike the real metal)."]}}, {"method": "r²SCAN0", "program": "our DFT code", "values": {"formation energy": -0.746}, "magnetic_order": "antiferromagnetic", "vCPU_hours": 9.5, "longest_run": "Our DFT code, r²SCAN0 relaxation (4 atoms, 1,024 k-points, spin-polarised, 5 steps): 11 min on 16 vCPUs (AMD EPYC)", "notes_on_the_results": {"notes": ["Its formation energy is from antiferromagnetic δ-Mn (space group Im-3m, not its usual form) and fcc Pd (space group Fm-3m, ferromagnetic in the lowest state that our search found in r²SCAN0, unlike the real metal)."]}}, {"method": "r²SCANh", "program": "our DFT code", "values": {"formation energy": -0.641}, "magnetic_order": "antiferromagnetic", "vCPU_hours": 7.0, "longest_run": "Our DFT code, r²SCANh relaxation (4 atoms, 1,024 k-points, spin-polarised, 5 steps): 11 min on 16 vCPUs (Intel Xeon)", "notes_on_the_results": {"notes": ["Its formation energy is from antiferromagnetic δ-Mn (space group Im-3m, not its usual form) and fcc Pd (space group Fm-3m, ferromagnetic in the lowest state that our search found in r²SCANh, unlike the real metal)."]}}], "the RPA": [{"method": "RPA", "program": "VASP 6.6.1", "structure_from": "r²SCAN", "magnetic_order_of_its_ground_state": "antiferromagnetic", "qualified_as": {"formation energy": "from α-Mn"}, "uncertainty_of_the_calculation": {"formation energy": 0.05, "cohesive energy": 0.09}, "notes": ["In our two tests on magnetic alloys the RPA was no surer than r²SCAN.", "The RPA's orbitals, r²SCAN's and not PBEsol's, were chosen here partly because they matched measured energies and volumes slightly better, in tests that may have included this crystal."], "values": {"formation energy": -0.58, "cohesive energy": 3.6}}]}, "without_a_value": [{"methods": ["PBE+U in our DFT code"], "why": "Our set-up doesn't run it: PBE+U's Hubbard U and elements' energies were fitted to oxides, and don't hold in an alloy."}, {"methods": ["r²SCAN-L in VASP"], "why": "Our set-up doesn't run it."}, {"methods": ["AFQMC on cohesion, on r²SCAN in our DFT code"], "why": "Our set-up doesn't run it: This set-up of AFQMC has no energy for a free atom of Pd."}, {"methods": ["diffusion Monte Carlo on cohesion, on r²SCAN in our DFT code"], "why": "Our set-up doesn't run it: As it's set up here, diffusion Monte Carlo takes only an insulator without moments, and this crystal isn't one."}], "notes_on_the_results": {"notes_on_several_methods": [{"methods": ["LDA", "AM05", "BLYP", "PBE", "PBEsol", "revPBE", "RPBE", "BEEF-vdW", "optB86b-vdW", "optB88-vdW", "PBE+D3", "rev-vdW-DF2", "revPBE+D3", "rVV10", "vdW-DF-cx", "vdW-DF2", "vdW-DF3-opt2", "BEEF-vdW, with its ensemble's spread", "LAK", "MS2", "OFR2", "revTPSS", "r²SCAN", "r²SCAN+D3", "r²SCAN+D4", "r²SCAN+rVV10", "SCAN", "B3LYP", "HSE06", "HSE06+D3", "HSEsol", "PBE0", "r²SCAN0", "r²SCANh", "RPA"], "note": "Its relaxed structure has space group P4/mmm."}]}}